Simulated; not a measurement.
{"formula": "NaCe3GeS7", "space_group": "P6_3", "property": "a calculation that gave no result", "of": {"calculation": "harmonic phonons", "settings": {"functional": "r2SCAN", "listed": true}}, "method": {"name": "harmonic phonons, for the crystal as relaxed in r²SCAN", "program": "dft"}, "notes": ["The remaining notes are on the crystal's structure and ground state.", "r²SCAN leaves the 4f electron of trivalent Ce at the Fermi level, which can make an insulator a metal. A partly filled 4f shell has several states in r²SCAN, and a calculation can end in one that is up to 0.1 eV per atom above the lowest.", "r²SCAN can choose the wrong magnetic order, or give one to a crystal that really has none."], "caution": "The crystal's structure or ground state is in some doubt; see the notes after the results.", "structure": {"cell": {"a": 10.347, "c": 5.877}, "sites": [["Na", "2a", 0, 0, 0], ["Ce", "6c", 0.1278, 0.3603, 0.2699], ["Ge", "2b", "1/3", "2/3", 0.8541], ["S", "2b", "1/3", "2/3", 0.4815], ["S", "6c", 0.0907, 0.2562, 0.748], ["S", "6c", 0.1081, 0.587, 0.0053]], "relaxed_in": "r²SCAN", "starting_structure": "a calculated one from the Materials Project"}, "ground_state": {"method": "r²SCAN", "program": "dft", "energy_above_hull_meV_per_atom": 2, "magnetic_order": "ferromagnetic", "kind_of_order_is_decided_in_this_method": false}, "notes_on_the_results": {"notes": ["It was stopped before it finished.", "The remaining notes are on the crystal's structure and ground state.", "The magnetic order is undecided, since the lowest states are too close to rank with confidence.", "Beside the open 4f shell of trivalent Ce, the gap in r²SCAN usually opens at the 4f levels, and one of this size was typically a third of HSE06's in our tests."]}, "run_times": {"this_calculation": ["r²SCAN single point (24 atoms, 128 k-points, spin-polarised): 21 min on 16 vCPUs (AMD EPYC).", "r²SCAN single point (24 atoms, 128 k-points, spin-polarised): 54 min on 32 vCPUs (AMD EPYC).", "r²SCAN single point, with its SCF unconverged, 147 runs (spin-polarised): from 16 min (24 atoms, 128 k-points) to 2.7 h (48 atoms, 64 k-points) on 16 vCPUs, summing to 179 h.", "PBEsol+U single point, with its SCF unconverged (24 atoms, 36 k-points, spin-polarised): 24 min on 4 vCPUs (AMD EPYC).", "PBEsol+U single point (24 atoms, 36 k-points, spin-polarised): 8.2 min on 16 vCPUs (AMD EPYC).", "Together these used 2910 vCPU-hours."]}}